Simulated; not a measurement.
{"formula": "Bi2O3", "space_group": "P-42_1c", "property": "point defect", "of": {"defect": "Pb on Bi's site"}, "method": {"name": "r²SCAN supercell at one k-point, searched from several starting structures in PBEsol, relaxed in VASP, given its energies by single points in our DFT code, corrected for its size, and set against HSE06's band edges", "program": "VASP 6.6.1 for the supercells' structures, with our DFT code for their energies, our DFT code for the band edges and the permittivity, and pydefect 0.10.1 for the correction", "known_error": "Twenty-four acceptors' levels were 0.26 eV from measured ones on average, and mostly too deep; formation energies were 0.5 eV off for Schottky and Frenkel pairs, nearly all in halides, and a like calculation of neutral oxygen vacancies was 0.8 eV off. All those tests but the oxygen vacancies' had VASP's energies for the supercells, and not our DFT code's. The cells weren't relaxed again in our DFT code, which would usually change the energies only slightly. A capture's relaxation and emission peak are more sensitive to that."}, "notes": ["Charges from +1 to −1 were calculated, in a supercell of 60 atoms whose images lie 9.7 Å apart. There, at one mean-value k-point, away from Γ, VASP relaxed nine defect structures with PBEsol, and then, with r²SCAN, the best at each charge that the defect held. A relaxation stops, often at its first step in the second functional, once it is predicted to gain under 4 meV more in the first or 8 meV in the second, and that gain is counted. One that runs out of steps may have up to 50 meV left. The size correction (after Kumagai and Oba) uses a static permittivity of 19 to 42 by axis.", "Spin–orbit coupling is left out, and could move a level in the 6p shell of Pb by half an eV or more, though hardly one in its 6s shell.", "Only the nearest neighbours are listed, so longer bonds may be left out. In such a compound of Bi, HSE06's gap may be too wide as well as too narrow, and the levels' depths err with it. The edges' error also passes into the formation energies of charged states, and of those with a shallow or localised carrier.", "The remaining notes are on the crystal's structure and ground state.", "A real form can lie above another if it is made at high pressure or temperature. DFT can also misrank two forms, as r²SCAN puts rutile above anatase, and hcp Co above bcc.", "With spin–orbit coupling a gap in r²SCAN is usually too narrow, so it needn't be nearer the real one than the gap without."], "values": {"host_band_gap_eV": 2.68, "stable_charges": [1, -1], "transition_levels": [{"charges": "+1/-1", "above_valence_band_eV": 1.1, "below_conduction_band_eV": 1.58}], "formation_energy_with_fermi_level_at_valence_band_top_eV": {"+1": -0.08, "0": 1.17, "-1": 2.12}, "formation_energy_with_fermi_level_in_mid_gap_eV": 0.78, "growth_for_these_energies": {"favours_the_defect": "most", "chemical_potentials_from_elements_at_0_K_eV": {"Pb": -1.41, "Bi": -1.54}, "in_equilibrium_with": ["O₂ gas at 1000 K and 1 bar", "solid Pb₆Bi₁₀O₂₁ from the Materials Project"]}, "capture_of_a_carrier": {"charge_before": 0, "captures": "electron", "zero_phonon_line_eV": 1.73, "relaxation_energy_eV": 0.81, "mean_phonon_energy_meV": 49, "huang_rhys_factor": 16.6, "classical_barrier_to_nonradiative_capture_eV": 0.26, "emission_peak_if_radiative_eV": 0.92, "emission_width_at_300_K_eV": 0.54}}, "structure": {"cell": {"a": 7.851, "c": 5.637}, "sites": [["Bi", "8e", 0.0271, 0.2586, 0.243], ["O", "4d", 0, 0.5, 0.4018], ["O", "8e", 0.1794, 0.2111, 0.5467]], "relaxed_in": "r²SCAN", "starting_structure": "a measured one from the Crystallography Open Database"}, "ground_state": {"method": "r²SCAN", "program": "our DFT code", "energy_above_hull_meV_per_atom": 8, "magnetic_order": "none"}, "notes_on_the_results": {"notes": ["Aligned by the mean electrostatic potential, HSE06's valence-band top lies 0.48 eV below r²SCAN's, and its conduction-band bottom 0.14 eV above r²SCAN's, whose gap is 2.05 eV with the supercell's settings. These values leave out spin–orbit coupling, which narrows the ground state's gap by 0.17 eV. Unless it is said below, a deep level stays put while those edges move, so its depth changes by that edge's shift.", "The formation energies and levels are from single points in our DFT code with r²SCAN, at the same k-point, on the structures that VASP relaxed: the perfect cell's and the defect's at charges of +1, 0 and −1, and also as the trapped hole distorts it. The elements' energies are our DFT code's too, as the chemical potentials are. The structures, the spins, the orbitals that decide which states count and the relaxation that follows a capture are VASP's. So are r²SCAN's own gap and band edges above.", "The level (+1/−1) takes more than one electron at once (negative U), and there the charge 0 lies 0.15 eV higher.", "At a charge of −1, it has 4 O at 2.26 to 2.53 Å, where Bi had 4 O at 2.11 to 2.38 Å. At a charge of +1, it has 5 O at 2.10 to 2.30 Å, where Bi had 4 O at 2.11 to 2.38 Å, and lies 0.3 Å off the site.", "At a charge of 0 the defect can capture an electron from the conduction-band bottom, which frees 1.73 eV. The atoms then move, by 4.1 amu^½ Å in mass-weighted distance, and give 0.81 eV to phonons, so the emission peaks at 0.92 eV. Of that relaxation, 0.26 eV is the correction for the cell's size, mostly for the ions' polarisation beyond it. The motion and its forces are only those within the cell. By the forces that set off that motion, the phonons' mean energy is 49 meV, and so the Huang–Rhys factor is 17. That makes the band 0.47 eV wide at half its height in the cold, and 0.54 eV at 300 K. The two states' parabolas cross 0.26 eV up, which is the classical barrier to capture without light. Any error in HSE06's gap passes into these energies. This capture is at the level (0/−1), 0.95 eV above the valence-band top and 1.73 eV below the conduction-band bottom. That isn't among the levels above, since the state at a charge of 0 misses being stable by 0.15 eV where it comes nearest. In that state, with one unpaired electron and 76% of the atoms' spin on three O and one Pb, it has 5 O at 2.17 to 2.63 Å, where Bi had 5 O at 2.11 to 2.71 Å. Stiff modes rule the phonons' mean energy, so the Huang–Rhys factor is a lower bound. In our tests in GaN, this method's emission peaks were 0.15 to 0.9 eV too low.", "O₂ is taken as no richer than at 1000 K and 1 bar, and all else is at 0 K. With the Fermi level less than 0.08 eV above the valence-band top, or less than 0.56 eV below the conduction-band bottom, its energy is below zero, so it would form until it had pushed the Fermi level back.", "The remaining notes are on the crystal's structure and ground state.", "The crystal lies 8 meV per atom above another structure of this formula, a measured one (COD 1526458) in space group P2_1/c.", "Without spin–orbit coupling, a wide gap in r²SCAN of an oxide of Bi is typically within about 10% of the measured edge of absorption."]}, "run_times": {"this_property": ["Our DFT code, r²SCAN single point, 6 runs: from 14 s (20 atoms, 24 k-points) to 2.1 min (60 atoms, 1 k-point, spin-polarised) on 4 vCPUs, summing to 7.2 min.", "Our DFT code, HSE06 single point (20 atoms, 36 k-points): 66 s on 16 vCPUs (AMD EPYC).", "Our DFT code, r²SCAN single point with band energies, 2 runs (20 atoms, 54 k-points): 16 s (bands at 4 k-points) and 82 s (bands at 13 k-points) on 4 vCPUs.", "Our DFT code, r²SCAN DFPT Γ-point phonons, permittivity and Born charges with their ground state (20 atoms, 48 k-points, further k-points of its own for the field's response): 80 s on 16 vCPUs (AMD EPYC).", "pydefect, finite-size charge corrections, 21 runs: 2 to 4 s each on 4 vCPUs, summing to 50 s.", "Its runs, timed or not, include those on the perfect crystal, and any on an element, but not those behind its hull of competing phases."]}}